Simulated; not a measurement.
{"series": "decomposition of an adsorbed fragment, as the reaction changes (crystal: GaAs; face: (001)-β2(2×4); cover of the other sites: none; site: a threefold atom at the trench's edge and the dimer atom that it bears; other atom's group: H)", "what_changes": "the reaction", "about": "These values are gathered from the members' own records, and the series may have further members that aren't given here. A pair of members is compared in the methods that have both. The methods disagree on it if two put it in opposite orders, each by more than any stated margin, and it's otherwise too close to tell if one is within that margin. Signs are counted likewise. A percentage is null where the mean size is within the margin. Agreement between methods doesn't show that they're right.", "quantities": [{"quantity": "the barrier from the lowest earlier minimum on the surface to the saddle, in eV", "methods_and_checks": ["Plane-wave PAW DFT on slabs in the DFT code, with no zero-point terms. A learned potential proposed the structures, r²SCAN+rVV10 converged them, and any other method is a single point on those. This sort of step missed our check against measurements. Against a barrier that we estimated from the measured lifetime of SiH₃ on Si(001) and an assumed prefactor, with zero-point terms added and the lowest of our mechanisms, r²SCAN+rVV10 was 0.34 eV too low (36% of its size). On the same structures the error was 0.34 eV (37%) in HSE06-D3(BJ), 0.53 eV (56%) in rev-vdW-DF2, 0.40 eV (43%) in RPBE. RPBE has no dispersion term, so can put a state that dispersion binds, as it does a large adsorbed molecule, far too high. The methods' agreement is therefore also counted without it."], "members": [{"member": "AsH₂* → AsH* + H*, at a threefold atom at the trench's edge and the dimer atom that it bears (Ga–AsH₂ and As–H)", "r²SCAN+rVV10": 1.34, "HSE06-D3(BJ)": 1.35, "rev-vdW-DF2": 1.28, "RPBE": 1.47}, {"member": "CH₃* → CH₂* + H*, at a threefold atom at the trench's edge and the dimer atom that it bears (Ga–CH₃ and As–H)", "r²SCAN+rVV10": 2.92, "HSE06-D3(BJ)": 3.02, "rev-vdW-DF2": 2.87, "RPBE": 2.94}, {"member": "PH₂* → PH* + H*, at a threefold atom at the trench's edge and the dimer atom that it bears (Ga–PH₂ and As–H)", "r²SCAN+rVV10": 0.99, "HSE06-D3(BJ)": 1.0, "rev-vdW-DF2": 1.0, "RPBE": 1.08, "ωB97M-V": 1.35}, {"member": "SH* → S* + H*, at a threefold atom at the trench's edge and the dimer atom that it bears (Ga–SH and As–H)", "r²SCAN+rVV10": 0.89, "HSE06-D3(BJ)": 0.94, "rev-vdW-DF2": 0.83, "RPBE": 0.91, "ωB97M-V": 1.23}, {"member": "SiH₃* → SiH₂* + H*, at a threefold atom at the trench's edge and the dimer atom that it bears (Ga–SiH₃ and As–H)", "r²SCAN+rVV10": 1.73, "HSE06-D3(BJ)": 1.79, "rev-vdW-DF2": 1.63, "RPBE": 1.72, "ωB97M-V": 2.25}], "agreement": {"margin": 0.03, "all methods but RPBE": {"on_each_member's_sign": {"agree": 5, "disagree": 0}, "on_each_pair's_order": {"agree": 10, "disagree": 0}}, "all methods": {"on_each_member's_sign": {"agree": 5, "disagree": 0}, "on_each_pair's_order": {"agree": 10, "disagree": 0}}, "HSE06-D3(BJ) against r²SCAN+rVV10": {"on_each_member's_sign": {"agree": 5, "disagree": 0}, "on_each_pair's_order": {"agree": 10, "disagree": 0}, "mean_difference": 0.046, "mean_absolute_difference_as_percent_of_the_mean_size": 2.9, "mean_absolute_difference_in_changes_between_members_as_percent_of_their_mean_size": 4.8}, "rev-vdW-DF2 against r²SCAN+rVV10": {"on_each_member's_sign": {"agree": 5, "disagree": 0}, "on_each_pair's_order": {"agree": 10, "disagree": 0}, "mean_difference": -0.052, "mean_absolute_difference_as_percent_of_the_mean_size": 3.6, "mean_absolute_difference_in_changes_between_members_as_percent_of_their_mean_size": 4.8}, "ωB97M-V against r²SCAN+rVV10": {"on_each_member's_sign": {"agree": 3, "disagree": 0}, "on_each_pair's_order": {"agree": 3, "disagree": 0}, "mean_difference": 0.407, "mean_absolute_difference_as_percent_of_the_mean_size": 33.8, "mean_absolute_difference_in_changes_between_members_as_percent_of_their_mean_size": 21.4}, "RPBE against r²SCAN+rVV10": {"on_each_member's_sign": {"agree": 5, "disagree": 0}, "on_each_pair's_order": {"agree": 10, "disagree": 0}, "mean_difference": 0.05, "mean_absolute_difference_as_percent_of_the_mean_size": 3.4, "mean_absolute_difference_in_changes_between_members_as_percent_of_their_mean_size": 7.3}}}, {"quantity": "the largest rise on the whole way from the reactants to the products, any desorption included, in eV", "methods_and_checks": ["Plane-wave PAW DFT on slabs in the DFT code, with no zero-point terms. A learned potential proposed the structures, r²SCAN+rVV10 converged them, and any other method is a single point on those. This sort of step missed our check against measurements. Against a barrier that we estimated from the measured lifetime of SiH₃ on Si(001) and an assumed prefactor, with zero-point terms added and the lowest of our mechanisms, r²SCAN+rVV10 was 0.34 eV too low (36% of its size). On the same structures the error was 0.34 eV (37%) in HSE06-D3(BJ), 0.53 eV (56%) in rev-vdW-DF2, 0.40 eV (43%) in RPBE. RPBE has no dispersion term, so can put a state that dispersion binds, as it does a large adsorbed molecule, far too high. The methods' agreement is therefore also counted without it."], "members": [{"member": "AsH₂* → AsH* + H*, at a threefold atom at the trench's edge and the dimer atom that it bears (Ga–AsH₂ and As–H)", "r²SCAN+rVV10": 1.34, "HSE06-D3(BJ)": 1.35, "rev-vdW-DF2": 1.28, "RPBE": 1.47}, {"member": "CH₃* → CH₂* + H*, at a threefold atom at the trench's edge and the dimer atom that it bears (Ga–CH₃ and As–H)", "r²SCAN+rVV10": 2.92, "HSE06-D3(BJ)": 3.02, "rev-vdW-DF2": 2.87, "RPBE": 2.94}, {"member": "PH₂* → PH* + H*, at a threefold atom at the trench's edge and the dimer atom that it bears (Ga–PH₂ and As–H)", "r²SCAN+rVV10": 0.99, "HSE06-D3(BJ)": 1.0, "rev-vdW-DF2": 1.0, "RPBE": 1.08, "ωB97M-V": 1.35}, {"member": "SH* → S* + H*, at a threefold atom at the trench's edge and the dimer atom that it bears (Ga–SH and As–H)", "r²SCAN+rVV10": 0.89, "HSE06-D3(BJ)": 0.94, "rev-vdW-DF2": 0.83, "RPBE": 0.91, "ωB97M-V": 1.23}, {"member": "SiH₃* → SiH₂* + H*, at a threefold atom at the trench's edge and the dimer atom that it bears (Ga–SiH₃ and As–H)", "r²SCAN+rVV10": 1.73, "HSE06-D3(BJ)": 1.79, "rev-vdW-DF2": 1.63, "RPBE": 1.72, "ωB97M-V": 2.25}], "agreement": {"margin": 0.03, "all methods but RPBE": {"on_each_member's_sign": {"agree": 5, "disagree": 0}, "on_each_pair's_order": {"agree": 10, "disagree": 0}}, "all methods": {"on_each_member's_sign": {"agree": 5, "disagree": 0}, "on_each_pair's_order": {"agree": 10, "disagree": 0}}, "HSE06-D3(BJ) against r²SCAN+rVV10": {"on_each_member's_sign": {"agree": 5, "disagree": 0}, "on_each_pair's_order": {"agree": 10, "disagree": 0}, "mean_difference": 0.046, "mean_absolute_difference_as_percent_of_the_mean_size": 2.9, "mean_absolute_difference_in_changes_between_members_as_percent_of_their_mean_size": 4.8}, "rev-vdW-DF2 against r²SCAN+rVV10": {"on_each_member's_sign": {"agree": 5, "disagree": 0}, "on_each_pair's_order": {"agree": 10, "disagree": 0}, "mean_difference": -0.052, "mean_absolute_difference_as_percent_of_the_mean_size": 3.6, "mean_absolute_difference_in_changes_between_members_as_percent_of_their_mean_size": 4.8}, "ωB97M-V against r²SCAN+rVV10": {"on_each_member's_sign": {"agree": 3, "disagree": 0}, "on_each_pair's_order": {"agree": 3, "disagree": 0}, "mean_difference": 0.407, "mean_absolute_difference_as_percent_of_the_mean_size": 33.8, "mean_absolute_difference_in_changes_between_members_as_percent_of_their_mean_size": 21.4}, "RPBE against r²SCAN+rVV10": {"on_each_member's_sign": {"agree": 5, "disagree": 0}, "on_each_pair's_order": {"agree": 10, "disagree": 0}, "mean_difference": 0.05, "mean_absolute_difference_as_percent_of_the_mean_size": 3.4, "mean_absolute_difference_in_changes_between_members_as_percent_of_their_mean_size": 7.3}}}, {"quantity": "the reaction energy, in eV", "methods_and_checks": ["Plane-wave PAW DFT on slabs in the DFT code, with no zero-point terms. A learned potential proposed the structures, r²SCAN+rVV10 converged them, and any other method is a single point on those. This sort of step missed our check against measurements. Against a barrier that we estimated from the measured lifetime of SiH₃ on Si(001) and an assumed prefactor, with zero-point terms added and the lowest of our mechanisms, r²SCAN+rVV10 was 0.34 eV too low (36% of its size). On the same structures the error was 0.34 eV (37%) in HSE06-D3(BJ), 0.53 eV (56%) in rev-vdW-DF2, 0.40 eV (43%) in RPBE. RPBE has no dispersion term, so can put a state that dispersion binds, as it does a large adsorbed molecule, far too high. The methods' agreement is therefore also counted without it."], "members": [{"member": "AsH₂* → AsH* + H*, at a threefold atom at the trench's edge and the dimer atom that it bears (Ga–AsH₂ and As–H)", "r²SCAN+rVV10": 0.38, "HSE06-D3(BJ)": 0.44, "rev-vdW-DF2": 0.39, "RPBE": 0.39}, {"member": "CH₃* → CH₂* + H*, at a threefold atom at the trench's edge and the dimer atom that it bears (Ga–CH₃ and As–H)", "r²SCAN+rVV10": 1.91, "HSE06-D3(BJ)": 1.96, "rev-vdW-DF2": 1.87, "RPBE": 1.99}, {"member": "PH₂* → PH* + H*, at a threefold atom at the trench's edge and the dimer atom that it bears (Ga–PH₂ and As–H)", "r²SCAN+rVV10": 0.54, "HSE06-D3(BJ)": 0.6, "rev-vdW-DF2": 0.55, "RPBE": 0.55, "ωB97M-V": 0.6}, {"member": "SH* → S* + H*, at a threefold atom at the trench's edge and the dimer atom that it bears (Ga–SH and As–H)", "r²SCAN+rVV10": 0.7, "HSE06-D3(BJ)": 0.7, "rev-vdW-DF2": 0.71, "RPBE": 0.76, "ωB97M-V": 0.78}, {"member": "SiH₃* → SiH₂* + H*, at a threefold atom at the trench's edge and the dimer atom that it bears (Ga–SiH₃ and As–H)", "r²SCAN+rVV10": 0.9, "HSE06-D3(BJ)": 0.87, "rev-vdW-DF2": 0.95, "RPBE": 1.0, "ωB97M-V": 0.98}], "agreement": {"margin": 0.03, "all methods but RPBE": {"on_each_member's_sign": {"agree": 5, "disagree": 0}, "on_each_pair's_order": {"agree": 10, "disagree": 0}}, "all methods": {"on_each_member's_sign": {"agree": 5, "disagree": 0}, "on_each_pair's_order": {"agree": 10, "disagree": 0}}, "HSE06-D3(BJ) against r²SCAN+rVV10": {"on_each_member's_sign": {"agree": 5, "disagree": 0}, "on_each_pair's_order": {"agree": 10, "disagree": 0}, "mean_difference": 0.028, "mean_absolute_difference_as_percent_of_the_mean_size": 4.5, "mean_absolute_difference_in_changes_between_members_as_percent_of_their_mean_size": 7.0}, "rev-vdW-DF2 against r²SCAN+rVV10": {"on_each_member's_sign": {"agree": 5, "disagree": 0}, "on_each_pair's_order": {"agree": 10, "disagree": 0}, "mean_difference": 0.008, "mean_absolute_difference_as_percent_of_the_mean_size": 2.7, "mean_absolute_difference_in_changes_between_members_as_percent_of_their_mean_size": 5.3}, "ωB97M-V against r²SCAN+rVV10": {"on_each_member's_sign": {"agree": 3, "disagree": 0}, "on_each_pair's_order": {"agree": 3, "disagree": 0}, "mean_difference": 0.0733, "mean_absolute_difference_as_percent_of_the_mean_size": 10.3, "mean_absolute_difference_in_changes_between_members_as_percent_of_their_mean_size": 5.6}, "RPBE against r²SCAN+rVV10": {"on_each_member's_sign": {"agree": 5, "disagree": 0}, "on_each_pair's_order": {"agree": 10, "disagree": 0}, "mean_difference": 0.052, "mean_absolute_difference_as_percent_of_the_mean_size": 5.9, "mean_absolute_difference_in_changes_between_members_as_percent_of_their_mean_size": 7.3}}}]}